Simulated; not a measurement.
{"formula": "Mg8Rh2Au", "space_group": "C2/m", "property": "optical response and colour of a metal", "method": {"name": "r²SCAN", "program": "dft", "known_error": "In our tests on 21 metals, its reflectance near 633 nm missed the measured one by 4 percentage points in the median, but by 19 to 28 in copper, TiN and AuAl₂, and in an earlier test by 38 in VN."}, "notes": ["The spectrum is that of independent particles, without local fields or spin–orbit coupling. The free electrons' damping isn't calculated, but taken as 0.1 eV. The transitions between bands are smeared by 0.1 eV, and their lifetimes, which would smooth peaks and dips, are left out.", "A reflectance is a flat surface's at normal incidence, and the colour is that of its mirror reflection in daylight. They and ε are means over polarisations. The film is free-standing and has that mean ε, and the sunlight is AM1.5G. The sphere is far smaller than the wavelength, and a value for a range is a mean over photon energy.", "The lowest plasmon is taken as the first energy at which ε₁ rises through zero with an ε₂ under 2, or under 5 if that zero is sharp. The strongest peak of energy loss can lie far higher. Over 8 eV ε₁ often grazes zero, so the plasmon can be many eV wide, and another zero could have counted. Its energy hasn't been tested against measurement."], "structure": {"cell": {"a": 14.421, "b": 4.438, "c": 6.723, "beta": 112.88}, "sites": [["Mg", "4i", 0.1193, 0, 0.4507], ["Mg", "4i", 0.1751, 0, 0.9194], ["Mg", "4i", 0.3357, 0, 0.7726], ["Mg", "4i", 0.4653, 0, 0.2636], ["Rh", "4i", 0.2951, 0, 0.3449], ["Au", "2a", 0, 0, 0]], "relaxed_in": "r²SCAN", "starting_structure": "a calculated one from the Alexandria database"}, "values": {"unscreened_plasma_energy_of_free_electrons_eV": 5.02, "least_unscreened_plasma_energy_over_polarisations_eV": 4.83, "polarisation_of_plasmon_and_onset": "none, as they are those of the mean ε", "lowest_plasmon_eV": 12.47, "interband_onset_eV": null, "reflectance_percent": {"450 nm": 61, "550 nm": 61, "633 nm": 59, "650 nm": 60}, "permittivity_at_633_nm": {"ε1": -5.9, "ε2": 16}, "interband_ε2": {"0.5 eV": 75, "0.75 eV": 60, "1 eV": 33, "1.25 eV": 26, "1.5 eV": 19, "2 eV": 16, "3 eV": 9.6, "5 eV": 4.0}, "plasmonic_quality_−ε1/ε2_at_633_nm": 0.36, "colour_CIELAB": {"L*": 82, "a*": -1, "b*": -1, "C*": 2}, "sunlight_absorbed_by_an_opaque_piece_percent": 32, "daylight_through_a_10_nm_film_percent": 25, "width_of_hyperbolic_range_eV": 0.0, "absorption_of_a_small_sphere_in_water_um2_per_um3": {"400 to 700 nm": 18, "700 to 1350 nm": 4.8}, "mean_interband_ε2_from_800_to_2500_nm": 40}, "ground_state": {"method": "r²SCAN", "program": "dft", "energy_above_hull_meV_per_atom": 26, "magnetic_order": "none"}, "notes_on_the_results": {"notes": ["The free electrons' plasma energy is 5.02 eV (5.2 along b, 5.0 nearly perpendicular to the ab plane and 4.8 at 4° from a). With the transitions between bands, the lowest plasmon lies at 12.47 eV, where the mean ε₁ rises through zero and ε₂, with the free electrons' part, is 0.89.", "The mean ε₂ of the transitions between bands is already over 1 at 0.3 eV, the lowest energy that is looked at, so no onset is given. A clear window, in which it stays under 1 just above the plasmon, is looked for only where the plasmon lies under 5 eV.", "At 633 nm, depending on the polarisation, the reflectance runs from 57 to 60%, a contrast of 2 points by the unrounded values.", "The absorption of a small sphere of it in water has no strong, clear peak between 0.5 and 5 eV, but rises to 122 μm² per μm³ by 5 eV. The sphere's plasmon needs ε₁ near −3.5 and a small ε₂."]}, "run_times": {"this_property": ["r²SCAN single point with independent-particle optics (11 atoms, 320 k-points, 80-point k-mesh for the optics, 137 bands, k·p interpolation between the k-points): 31 s on 16 vCPUs (AMD EPYC)."]}}